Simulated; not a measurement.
{"formula": "Ba4MgIr3O12", "space_group": "R-3m", "property": "relaxed structure and formation energy", "method": {"name": "r²SCAN", "program": "Our DFT code, and our DFT code for spin–orbit coupling, in r²SCAN's locally collinear form", "known_error": "On oxides and halides in our tests, it missed measured formation enthalpies by 0.07 eV per atom and volumes by 1% on average. Its competing phases and elements may have used any of our builds. Put on one zero, their energies agreed within 0.13 meV per atom in nine of ten, but about one magnetic run in fifty ended in another state."}, "notes": ["A learned potential took the relaxation's first steps, and DFT finished it. No distortion of lower symmetry was looked for, except any that an order of spins or orbitals brings, so the crystal may be unstable against one.", "The hull is built from a list of measured and predicted phases of these elements, in the same method. Most of those were relaxed by a learned potential and then loosely by DFT, which in a few left the potential's cell as it was.", "In our tests the cohesive energies of 22 transition metals missed by 0.4 eV per atom on average, and a compound carries its elements' errors in proportion.", "The states at the Fermi level are averaged over about 0.1 eV.", "A label such as Ba1 counts that element's sites, in the structure's order.", "The formation energy is relative to bcc Ba, hcp Mg, fcc Ir and O₂ molecules.", "Our list of phases has no other structure of this formula, so none was compared.", "Without a U, r²SCAN can turn an insulating oxide or halide with moments into a metal.", "The magnetic orders were compared without spin–orbit coupling, which is strong on Ir, and can change which is lowest.", "r²SCAN can give a metal moments that are too large, or that the real one lacks, and can choose the wrong order."], "caution": "Some of these results are doubtful; see the notes after them.", "values": {"formation_energy_eV_per_atom": -2.071, "energy_above_hull_meV_per_atom": 0, "cohesive_energy_eV_per_atom": 5.34, "band_gap_eV": 0.0, "states_at_fermi_level_per_eV_per_atom": 0.51, "unenhanced_sommerfeld_coefficient_mJ_per_K2_per_mol_of_atoms": 1.21, "density_g_per_cm3": 8.04, "volume_Å3_per_atom": 13.86, "magnetic_order": "antiferromagnetic", "kind_of_order_is_decided_in_this_method": true, "net_moment_μB_per_formula_unit": 0.0, "formation_energy_with_spin_orbit_eV_per_atom": -2.084, "band_gap_with_spin_orbit_eV": 0.0, "states_at_fermi_level_with_spin_orbit_per_eV_per_atom": 0.55, "dimensions_of_bonding": 3, "is_polar": false, "nearest_neighbours_Å": {"Ir–O": 1.93, "Mg–O": 2.08, "Ba–O": 2.89}, "neighbours": {"Ba1": "12 O (6 at 2.89, 3 at 2.95 and 3 at 3.05 Å) [BaO₁₂ anticuboctahedron]", "Ba2": "12 O (6 at 2.89, 3 at 2.90 and 3 at 2.91 Å) [BaO₁₂ cuboctahedron]", "Mg": "6 O at 2.08 Å [MgO₆ octahedron]", "Ir1": "6 O at 2.02 Å and 2 Ir at 2.56 Å [IrO₆ octahedron, angles 85 to 95°]", "Ir2": "6 O (3 at 1.93 and 3 at 2.03 Å) and 1 Ir at 2.56 Å [IrO₆ octahedron, angles 84 to 93°]", "O1": "2 Ir at 2.02 and 2.03 Å (78° apart) and 4 Ba (2 at 2.89, 1 at 2.90 and 1 at 3.05 Å)", "O2": "1 Ir at 1.93 Å, 1 Mg at 2.08 Å and 4 Ba (2 at 2.89, 1 at 2.91 and 1 at 2.95 Å)"}, "shortest_distances_of_other_pairs_Å": {"Ba–Ir": 3.47, "Ba–Mg": 3.55}, "lowest_mixture_of_other_formulas": [{"formula": "BaIrO3", "space_group": "Pnma", "share_of_atoms": 0.5, "formation_energy_eV_per_atom": -1.826, "structure_is_from": "our own calculations"}, {"formula": "Ba2MgIrO6", "space_group": "Fm-3m", "share_of_atoms": 0.5, "formation_energy_eV_per_atom": -2.313, "structure_is_from": "Alexandria"}], "energy_above_that_mixture_meV_per_atom": -1}, "structure": {"cell": {"a": 5.772, "c": 28.816}, "sites": [["Ba", "6c", 0, 0, 0.1242], ["Ba", "6c", 0, 0, 0.2905], ["Mg", "3a", 0, 0, 0], ["Ir", "3b", 0, 0, 0.5], ["Ir", "6c", 0, 0, 0.4111], ["O", "18h", 0.1569, 0.8431, 0.4559], ["O", "18h", 0.1617, 0.8383, 0.6257]], "relaxed_in": "r²SCAN", "before_relaxation": {"source": "a guess, made by putting other elements into another crystal's structure, and relaxing or resizing it with learned potentials", "space_group": "R-3m", "cell": {"a": 5.775, "c": 28.694}, "sites": [["Ba", "6c", 0, 0, 0.1245], ["Ba", "6c", 0, 0, 0.2912], ["Mg", "3a", 0, 0, 0], ["Ir", "3b", 0, 0, 0.5], ["Ir", "6c", 0, 0, 0.4121], ["O", "18h", 0.1585, 0.8415, 0.4567], ["O", "18h", 0.1617, 0.8383, 0.6252]]}}, "notes_on_the_results": {"notes": ["The values with spin–orbit coupling rest on a further run, with no atom moved and the spins started along c. All the others leave it out. In our tests on six compounds, our DFT code and VASP differed by 0.01 eV per atom on average in the coupling's effect on the formation energy. The states vary steeply with energy near the Fermi level, so their average can be far from the density at that level itself.", "Through its 12 O, Ba1 shares faces with 7 Ba, 1 Mg and 6 Ir, and corners with 9 Ba and 3 Ir. Through its 12 O, Ba2 shares faces with 7 Ba, 3 Mg and 4 Ir, and corners with 9 Ba and 3 Ir. Through its 6 O, Mg shares faces with 8 Ba, and corners with 6 Ir. Through its 6 O, Ir1 shares faces with 6 Ba and 2 Ir, and corners with 6 Ba. Through its 6 O, Ir2 shares faces with 7 Ba and 1 Ir, and corners with 3 Ba and 3 Mg.", "The BaIrO₃ in the mixture lies 11 meV per atom below a measured form, which is in space group C2/m (COD 4124001).", "The relaxed crystal is itself among the listed phases, one built by analogy with a form of Ba₄NdIr₃O₁₂.", "The Ir ions lie on a symmetry axis and, by a rough count from the net moment, may have their d level partly filled. Uniform strains that split it led to no clearly lower state, but no run started from a Jahn–Teller distortion that alternates from ion to ion. So r²SCAN could have missed a gap that needs such a distortion, or an order of the orbitals or charges.", "With spin–orbit coupling, Ir's spin density can point many ways within each atom, and r²SCAN has no unique form for that. The run with it takes the locally collinear form, which follows the spin's direction at each point. The gap and Ir's spin can depend strongly on that choice, and on the code. The projected form, which is our DFT code's default and takes only the spin along one axis, tends to give narrower gaps, and the multicollinear form wider ones. None is known to be the most accurate. We haven't tested this form's energies or densities of states against another code."]}, "run_times": {"relaxation_and_ground_state": ["The learned potential PET-MAD, first guess at the structure, which DFT may not use (20 atoms): 24 s on 4 vCPUs (AMD EPYC).", "Our DFT code, r²SCAN single point, 7 runs (20 atoms): from 11 s (108 k-points, light settings) to 30 s (108 k-points, spin-polarised, light settings) on 4 vCPUs (AMD EPYC), summing to 2.0 min.", "Our DFT code, r²SCAN single point, 15 runs (spin-polarised): from 9 s (20 atoms, 128 k-points, light settings) to 31 s (40 atoms, 64 k-points, light settings) on 16 vCPUs (AMD EPYC), summing to 4.0 min.", "Our DFT code, r²SCAN relaxation, 2 runs (20 atoms, 196 k-points, spin-polarised): 22 s (4 steps) and 30 s (5 steps) on 16 vCPUs (AMD EPYC).", "Our DFT code, r²SCAN single point with band energies (20 atoms, 392 k-points, bands at 98 k-points, spin-polarised): 61 s on 16 vCPUs (AMD EPYC).", "Our DFT code, r²SCAN single point (20 atoms, 64 k-points, with the density of states on a finer mesh, spin-polarised): 44 s on 16 vCPUs (Intel Xeon).", "Our DFT code, r²SCAN+SOC single point (20 atoms, 64 k-points, with the density of states on a finer mesh): 2.7 min on 16 vCPUs (Intel Xeon).", "Together these used 2.6 vCPU-hours."]}}